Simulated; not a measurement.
{"formula": "Ag7In4Ga", "space_group": "C2/m", "property": "electric field gradients and quadrupole couplings", "method": {"name": "r²SCAN", "program": "dft", "known_error": "In our tests on 74 crystals, 83 quadrupole couplings of various elements lay typically 10% from the measured ones, and within 25% four times in five, though small ones can be far off."}, "notes": ["The gradients are for atoms at rest. Vzz is the tensor's principal value of largest size. A coupling is the size of eQVzz/h, for the isotope's tabulated quadrupole moment Q (Stone, IAEA, INDC(NDS)-0833, 2021). A site's number counts its element's sites in the structure's order.", "Spin–orbit coupling is left out, which can move the gradients at and beside In. In our tests it moved some heavy elements' by next to nothing, and Bi's in Bi₂Se₃ by over half."], "structure": {"cell": {"a": 18.973, "b": 4.641, "c": 5.48, "beta": 102.28}, "sites": [["Ag", "2a", 0, 0, 0], ["Ag", "4i", 0.2152, 0, 0.8742], ["Ag", "4i", 0.2934, 0, 0.4447], ["Ag", "4i", 0.4537, 0, 0.6797], ["In", "4i", 0.1432, 0, 0.2977], ["In", "4i", 0.3872, 0, 0.1131], ["Ga", "2c", 0, 0, 0.5]], "relaxed_in": "r²SCAN", "starting_structure": "a calculated one from the Alexandria database"}, "values": {"sites": {"Ag1": {"Vzz_1e21_V_per_m2": 3.92, "asymmetry": 0.4}, "Ag2": {"Vzz_1e21_V_per_m2": 4.24, "asymmetry": 0.27}, "Ag3": {"Vzz_1e21_V_per_m2": 2.44, "asymmetry": 0.39}, "Ag4": {"Vzz_1e21_V_per_m2": 2.29, "asymmetry": 0.3}, "In1": {"Vzz_1e21_V_per_m2": 5.73, "asymmetry": 0.54, "isotope": "115In", "quadrupole_coupling_size_MHz": 107, "highest_NQR_line_MHz": 17.4}, "In2": {"Vzz_1e21_V_per_m2": -9.11, "asymmetry": 0.13, "isotope": "115In", "quadrupole_coupling_size_MHz": 170, "highest_NQR_line_MHz": 28.3}, "Ga": {"Vzz_1e21_V_per_m2": 10.3, "asymmetry": 0.07, "Vzz_axis": "at 74° to its shortest bond (to Ag)", "isotope": "69Ga", "quadrupole_coupling_size_MHz": 42.8, "highest_NQR_line_MHz": 21.4}}}, "ground_state": {"method": "r²SCAN", "program": "dft", "energy_above_hull_meV_per_atom": 45, "magnetic_order": "none"}, "notes_on_the_results": {"notes": ["By Löwdin's projections, Ga's p orbital along the axis of Vzz holds 0.55 electrons, and the two across it 0.87 each on average. These counts move charge from anions to cations, so they compare only between sites with like neighbours, and to about 0.03 electron. In our tests such counts followed large changes of a gradient, but not always those of about 10%.", "At Ag1, Ag2, Ag3, Ag4, In1 and In2, a coarser mesh of k-points may change the gradient by up to a quarter, or by 0.04 × 10²¹ V/m² where it is small."]}, "run_times": {"this_property": ["r²SCAN single point with electric field gradients, 2 runs (12 atoms): 14 s (405 k-points) and 47 s (900 k-points) on 16 vCPUs (Intel Xeon).", "r²SCAN single point (12 atoms, 405 k-points): 22 s on 16 vCPUs (Intel Xeon).", "Together these used 22 vCPU-minutes."]}}